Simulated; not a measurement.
{"formula": "RbBaFe2Cl8", "space_group": "C2/m", "property": "Bader charges", "method": {"name": "r²SCAN+U+rVV10 (U = 2.5 eV on Fe), with Bader's analysis of the density", "program": "our DFT code", "known_error": "In our tests on over 100 crystals, our DFT code's and VASP's mean charges of an element differed by 0.01 e in the median, and by about 0.3 e at most, in perchlorates, where our DFT code's match a calculation with all the electrons."}, "notes": ["Sites are numbered by element in the order of the structure's list, and are given only where an element's atoms differ by 0.05 e or more.", "A Bader charge is not an oxidation state: in a salt it's usually smaller, and in an alloy it also counts how the atoms share the space.", "Our own script averages the atoms' charges, and gives any maximum of the density on a bond between two like atoms of a non-metal or metalloid to those atoms.", "Electrons between the atoms, as in an electride, count as an atom's unless the density has a maximum there.", "The remaining notes are on the crystal's structure and ground state.", "r²SCAN+U+rVV10 can choose the wrong magnetic order, or give one to a crystal that really has none."], "caution": "The crystal's structure or ground state is in some doubt; see the notes after the results.", "values": {"mean_charges_e": {"Rb": 0.89, "Ba": 1.66, "Fe": 1.49, "Cl": -0.69}, "charges_of_unlike_sites_e": {"Cl1": -0.71, "Cl2": -0.66, "Cl3": -0.7}, "mean_basin_volumes_Å3": {"Rb": 28.5, "Ba": 28.3, "Fe": 12.1, "Cl": 33.0}}, "structure": {"cell": {"a": 9.822, "b": 7.043, "c": 10.502, "beta": 93.11}, "sites": [["Rb", "2a", 0, 0, 0], ["Ba", "2c", 0, 0, 0.5], ["Fe", "4i", 0.4272, 0, 0.7489], ["Cl", "4i", 0.3174, 0, 0.5503], ["Cl", "4i", 0.3259, 0, 0.9325], ["Cl", "8j", 0.0666, 0.2447, 0.7414]], "relaxed_in": "r²SCAN+U+rVV10 (U = 2.5 eV on Fe)", "starting_structure": "a calculated one from the Alexandria database"}, "ground_state": {"method": "r²SCAN+U+rVV10", "program": "our DFT code", "energy_above_hull_meV_per_atom": 105, "magnetic_order": "ferromagnetic", "kind_of_order_is_decided_in_this_method": false}, "notes_on_the_results": {"notes": ["The basins leave out 5% of the cell, where the density is under 0.001 electrons per bohr³.", "The remaining notes are on the crystal's structure and ground state.", "The crystal's relaxation moved far from the starting structure.", "The magnetic order is undecided, since the lowest states are too close to rank with confidence.", "The ground state's Fermi level lies about 0.1 eV above a gap of about 1.4 eV, with 1 electron between them for every 12 atoms, and less than 0.1 eV below a gap of about 1.5 eV, with 1 hole between them for every 12 atoms.", "The crystal comes out as a metal with its U, which suits insulators: a U favours moments, and an order of charges or orbitals that would open a gap can be missed."]}, "run_times": {"this_property": ["Our DFT code, r²SCAN+U+rVV10 single point with Bader charges (12 atoms, 256 k-points, spin-polarised): 1.8 min on 16 vCPUs (Intel Xeon)."]}}